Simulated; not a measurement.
{"formula": "Zn2SiSe4", "space_group": "I-42m", "property": "refractive index and optical absorption", "method": {"name": "r²SCAN by independent particles, moved to HSE06's gap, without excitons, local fields, phonons or spin–orbit coupling", "program": "dft", "known_error": "In our tests on 54 crystals with direct gaps over 1.2 eV, it missed the refractive index measured below the gap by 3% on average, while Abbe numbers were about a quarter too high, and absorption near the edge was often only half the measured."}, "notes": ["The onsets share the error of HSE06's gap. In our tests on 150 semiconductors to which it gave 1 to 4 eV, HSE06 missed the measured gap by 0.3 eV on average, and was up to about 1 eV too narrow in ionic ones.", "The remaining notes are on the crystal's structure and ground state.", "The gap in r²SCAN is typically 20 to 30% too narrow, by our tests."], "values": {"refractive_index_at_long_wavelengths": 2.47, "electronic_permittivity": 6.08, "refractive_index_at_589_nm": 2.61, "refractive_index_at_589_nm_by_polarisation": {"across c": 2.61, "along c": 2.6}, "birefringence_at_long_wavelengths": 0.02, "birefringence_at_589_nm": 0.011, "abbe_number": 14, "onset_of_direct_absorption_at_1_per_μm_eV": 3.28, "onset_above_band_gap_eV": 0.16, "onset_of_direct_absorption_at_10_per_μm_eV": 3.91, "direct_absorption_at_589_nm_per_μm": 0, "efficiency_of_an_ideal_solar_cell_0.5_μm_thick_by_direct_absorption_percent": 2.2}, "structure": {"cell": {"a": 5.719, "c": 10.269}, "sites": [["Zn", "4d", 0, 0.5, 0.25], ["Si", "2a", 0, 0, 0], ["Se", "8i", 0.2429, 0.2429, 0.1135]], "relaxed_in": "r²SCAN", "starting_structure": "a calculated one, made by putting other elements into a structure from the Materials Project or the Crystallography Open Database and relaxing it with the learned potential PET-OMat"}, "ground_state": {"method": "r²SCAN", "program": "dft", "energy_above_hull_meV_per_atom": 12, "magnetic_order": "none"}, "notes_on_the_results": {"notes": ["Every transition is moved up by 0.52 eV, which makes the least direct gap 3.26 eV, as in HSE06. The band gap in HSE06 is 3.12 eV, and without phonons nothing is absorbed between the two.", "The transition across r²SCAN's least direct gap, at Γ, is allowed: its Kane energy 2|p|²/m is 11.98 eV, as a mean over polarisations (13 across c and 11 along c). That is summed over the 3 transitions within about 0.03 eV of the lowest.", "The polarisations' onsets lie close together: their spread, from where one reaches 1 per μm to where all do, is 0.02 eV.", "Up to 10 eV, the mean ε₂, smoothed, has a peak of 12 at 5.7 eV.", "Sunlight (AM1.5G) offers 1.3 mA/cm² above the band gap of 3.12 eV, of which a film 500 nm thick on a mirror, with no reflection at its front, absorbs 0.9 by direct transitions. With only the radiative loss of a perfect absorber with that gap, a film's efficiency would be 2.2%."]}, "run_times": {"this_property": ["HSE06 single point with band energies (7 atoms, 75 k-points, bands at 7 k-points): 59 s on 16 vCPUs (Intel Xeon).", "r²SCAN single point with independent-particle optics, 2 runs (7 atoms, 5×5×5 k-mesh): 12 s (1 k-point for the optics, 15 empty bands) and 65 s (32 empty bands) on 4 vCPUs (AMD EPYC).", "Together these used 21 vCPU-minutes."]}}